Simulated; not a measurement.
{"formula": "Cu2InBSe4", "space_group": "I-4", "property": "point defect", "of": {"defect": "In vacancy"}, "method": {"name": "HSE06 supercell at one k-point, with the atoms held where r²SCAN left them after a search in PBEsol, and corrected for its size", "program": "VASP 6.6.1, with our DFT code for the band gap and the permittivities, and pydefect 0.10.1 for the correction"}, "notes": ["The remaining notes are on the crystal's structure and ground state.", "r²SCAN puts Cu's and Ag's filled d levels too high, so such a compound's gap is typically 0.6 to 1.1 eV too narrow, and can close."], "caution": "Some of these results are doubtful; see the notes after them.", "values": {"host_band_gap_eV": 1.72}, "structure": {"cell": {"a": 5.515, "c": 10.827}, "sites": [["Cu", "2a", 0, 0, 0], ["Cu", "2c", 0, 0.5, 0.25], ["In", "2b", 0, 0, 0.5], ["B", "2d", 0, 0.5, 0.75], ["Se", "8g", 0.2059, 0.2615, 0.8579]], "relaxed_in": "r²SCAN", "starting_structure": "a calculated one from the Open Quantum Materials Database"}, "ground_state": {"method": "r²SCAN", "program": "our DFT code", "energy_above_hull_meV_per_atom": 51, "magnetic_order": "none"}, "notes_on_the_results": {"notes": ["Charges from +1 to −3 were calculated, in a supercell of 48 atoms whose images lie 10.3 Å apart. There, at one mean-value k-point, away from Γ, VASP relaxed 25 defect structures with PBEsol, and then, with r²SCAN, the best at each charge that the defect held. A relaxation stops, often at its first step in the second functional, once it is predicted to gain under 4 meV more in the first or 8 meV in the second, and that gain is counted. One that runs out of steps may have up to 50 meV left. The size correction (after Kumagai and Oba) uses a static permittivity of 11.8.", "VASP then ran HSE06 on five of the defect's structures and on the perfect cell, with the atoms held. Those are the states that were stable in r²SCAN or might become so, and the hybrid hasn't tested any other charge. The valence-band top is the perfect cell's highest level, moved by r²SCAN's step from its k-point to the true top, and the gap of 1.7 eV is HSE06's by our DFT code.", "A carrier is widely spread in the hybrid. In so small a cell its exchange with itself and the size correction then make its level too deep, so that isn't settled. In our tests such acceptors came out 0.15 to 0.35 eV deeper than measured.", "A charge of +1 isn't counted, since its last carriers are probably the band's own, which only so small a cell holds near the defect.", "As the Fermi level rises through the gap, the defect's charge seems to go from +1 to −1, then −2, then −3. (+1/−1) isn't settled: at a charge of 0, a further hole may well be held like the one before it, but this method can't show by how much. Whatever that state's energy, the charges +1 and −1 cross 0.10 eV above the valence-band top and 1.62 eV below the conduction-band bottom, so the acceptor level is at least that deep. The charge of +1 may not be stable at all, since the state at a charge of 0 may lie lower. (−1/−2) isn't settled, and came out 0.82 eV above the valence-band top and 0.89 eV below the conduction-band bottom. (−2/−3) isn't settled, and came out 1.26 eV above the valence-band top and 0.45 eV below the conduction-band bottom.", "Counting from the valence-band top, the study from r²SCAN's energies, in the same gap, has (+1/−1) unsettled at 0.23 eV; (−1/−2) at 0.47 eV; (−2/−3) at 0.91 eV. Not all of that study's levels are settled.", "At a charge of −3, its 4 nearest Se (at first 2.59 Å away) move about 0.25 Å inwards. At a charge of −2, with one unpaired electron and 40% of the atoms' spin on two Se and one Cu, its 4 nearest Se (at first 2.59 Å away) move about 0.2 Å inwards. At a charge of −1, with two unpaired electrons and 53% of the atoms' spin on four Se and three Cu, its 4 nearest Se (at first 2.59 Å away) move about 0.2 Å inwards. At a charge of +1, one Se atom nearby moves 3.0 Å, into the empty site, and then has 3 Se at 2.48 to 2.77 Å.", "At a charge of −1 and −2 a carrier has a wide orbital, which in so small a cell gains up to 0.13 eV too much by exchange with itself, so it may be bound that much less.", "At a charge of −1 at least one starting structure didn't settle, or rearranged the whole cell, and is left out. At a charge of −1 or above, the vacancy's holes can bond the anions around it in many ways. So further starting structures brought those anions together, or moved one towards the empty site. The most promising new structures, if any, were also relaxed in r²SCAN, and count where it finds them clearly lower. A still lower one isn't ruled out.", "These further numbers aren't settled. By HSE06's own states, at +1, 0, −1, −2 and −3, (0/−1) lies 1.41 eV inside the valence band. The energy of a hole in a wide orbital depends on the cell. At its one k-point, the perfect crystal's highest filled level lies 0.09 eV below the valence-band top, and the hole gains up to 0.13 eV by exchange with itself.", "Each charge's spin was chosen at a k-point that splits degenerate levels, and in PBEsol unless another came close there, so a higher one may be the true one. At a charge of +1 it has in effect become Se on In's site beside a vacancy of Se. No barrier to that change was calculated, so a plain vacancy may persist, with other levels. Only the nearest neighbours are listed, so longer bonds may be left out.", "In r²SCAN another spin lay about as low at a charge of −1. The hybrid wasn't run with that spin, so such a charge may be more stable than it seems here."], "on_the_method": {"known_error": "This sort of defect wasn't checked systematically, but donors' levels deeper than 0.1 eV were 0.3 eV from measured ones on average, and anion vacancies' 0.5 eV."}}, "run_times": {"this_property": ["Our DFT code, r²SCAN single point (8 atoms, 4×4×4 k-mesh): 8 s on 4 vCPUs (AMD EPYC).", "Our DFT code, HSE06 single point with band energies (8 atoms, 5×5×5 k-mesh, bands at 2 k-points): 72 s on 16 vCPUs (AMD EPYC).", "Our DFT code, r²SCAN single point with band energies (8 atoms, 128 k-points, bands at 4 k-points): 11 s on 4 vCPUs (AMD EPYC).", "Our DFT code, r²SCAN DFPT Γ-point phonons, permittivity and Born charges with their ground state (8 atoms, 128 k-points, 432-point k-mesh for the density and further k-points of its own for the field's response): 2.2 min on 16 vCPUs (AMD EPYC).", "pydefect, finite-size charge corrections, 35 runs: 2 to 4 s each on 4 vCPUs, summing to 86 s.", "Its runs, timed or not, include those on the perfect crystal, and the semilocal search for the defect's structures."]}}